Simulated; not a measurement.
{"formula": "CsTl2In3Br6", "space_group": "C2/m", "property": "orbital make-up of the electronic states", "method": {"name": "r²SCAN+rVV10, with Löwdin's projections of the states", "program": "our DFT code", "known_error": "In our tests on 61 crystals, our DFT code and VASP agreed within 0.05 eV on a centre and 1 point on a share nine times in ten, but another choice of orbitals often changes a share by 10 to 60% of itself, and typically moves a centre by 0.1 eV, or by 0.3 for an early metal's d and 0.7 for a metal's p."}, "notes": ["Our DFT code projects the states on free atoms' orbitals, made orthogonal by Löwdin's method, and our own script averages over energy, so counts and shares are approximate.", "A shell's centre is the mean energy of the middle 80% of its filled states, over all its element's atoms, and its marks are the means around their 10% and 90% points. Its count includes its share of the bonds, so a formally empty shell has one too.", "Energies are from the valence-band top, and states are counted down to −17 eV. A shell may have gaps between its marks, so its centre is a mean and needn't be a level. Weight in a distant band can pull a mark far out, and the centre too.", "The shares of the highest filled and the lowest empty state are means over any states that are degenerate with them. Those within 0.3 eV can differ, since a flatter band nearby can outweigh that state.", "The rest of the states lies in shells that aren't named, such as most elements' outer s, or in no orbital, as between the atoms. Most metals' empty p shells aren't projected on, so their neighbours' counts and shares take in part of that weight.", "The empty d shell of Cs isn't projected on, so the other atoms' shares take in part of that weight.", "These states are calculated without spin–orbit coupling, which would split Br 4p, Cs 5p, In 5p and Tl 6p.", "The remaining notes are on the crystal's structure and ground state.", "Without spin–orbit coupling, the gap in r²SCAN+rVV10 of a halide of Tl or Pb is typically about 10% too narrow.", "With spin–orbit coupling a gap in r²SCAN+rVV10 is usually too narrow, so it needn't be nearer the real one than the gap without."], "caution": "The crystal's structure or ground state is in some doubt; see the notes after the results.", "structure": {"cell": {"a": 16.89, "b": 5.619, "c": 8.257, "beta": 91.37}, "sites": [["Cs", "2a", 0, 0, 0], ["Tl", "4i", 0.3361, 0, 0.5382], ["In", "2c", 0, 0, 0.5], ["In", "4i", 0.3217, 0, 0.0671], ["Br", "4i", 0.1694, 0, 0.744], ["Br", "4i", 0.171, 0, 0.2604], ["Br", "4i", 0.507, 0, 0.7329]], "relaxed_in": "r²SCAN+rVV10", "starting_structure": "a calculated one from the Alexandria database"}, "values": {"filled_shells": {"Cs 5p": {"electrons_per_atom": 6.0, "centre_eV": -7.61, "lower_mark_eV": -7.7, "upper_mark_eV": -7.1}, "Tl 6s": {"electrons_per_atom": 1.9, "centre_eV": -4.14, "lower_mark_eV": -5.4, "upper_mark_eV": -1.1}, "Tl 6p": {"electrons_per_atom": 0.9, "centre_eV": null, "lower_mark_eV": null, "upper_mark_eV": -1.6}, "In 5s": {"electrons_per_atom": 1.8, "centre_eV": -2.64, "lower_mark_eV": -4.9, "upper_mark_eV": -0.4}, "In 5p": {"electrons_per_atom": 0.9, "centre_eV": null, "lower_mark_eV": null, "upper_mark_eV": -1.3}, "Br 4p": {"electrons_per_atom": 5.4, "centre_eV": -2.09, "lower_mark_eV": -3.9, "upper_mark_eV": -0.9}}, "shares_within_0.3_eV_of_the_valence_band_top_percent": {"Br 4p": 54, "In 5s": 37, "Tl 6s": 4, "In 5p": 3, "Tl 6p": 1, "the rest": 1}, "shares_within_0.3_eV_of_the_conduction_band_bottom_percent": {"In 5p": 53, "Tl 6p": 27, "Br 4p": 6, "In 5s": 1, "the rest": 13}, "shares_of_the_highest_filled_state_percent": {"Br 4p": 55, "In 5s": 37, "Tl 6s": 5, "In 5p": 1, "the rest": 1}, "shares_of_the_lowest_empty_state_percent": {"In 5p": 57, "Tl 6p": 24, "In 5s": 1, "Br 4p": 1, "the rest": 16}}, "ground_state": {"method": "r²SCAN+rVV10", "program": "our DFT code", "energy_above_hull_meV_per_atom": 38, "magnetic_order": "none"}, "notes_on_the_results": {"notes": ["Part of Tl 6p lies far down, among the s bands, which pull its lower mark down to −14.5 eV, and can pull its centre too, which comes out at −4.60 eV, so neither is given as a value.", "Part of In 5p lies far down, among the s bands, which pull its lower mark down to −14.4 eV, and can pull its centre too, which comes out at −4.22 eV, so neither is given as a value.", "The highest energy at which Cs 5p holds most of the states is −7.56 eV, and the next band begins 1.95 eV above that.", "The remaining notes are on the crystal's structure and ground state.", "The crystal's relaxation moved far from the starting structure."]}, "run_times": {"this_property": ["Our DFT code, r²SCAN+rVV10 single point with density of states (12 atoms, 75 k-points, 847-point k-mesh for the density of states): 76 s on 16 vCPUs (Intel Xeon)."]}}